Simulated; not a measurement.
{"formula": "CrV2O6", "space_group": "P-1", "property": "electric field gradients and quadrupole couplings", "method": {"name": "r²SCAN+U (U = 1 eV on Cr and 1 eV on V)", "program": "dft", "known_error": "In our tests on 74 crystals, none a known magnet or with a U, 83 quadrupole couplings lay typically 10% from the measured ones, but small ones can be far off, and in four salts with nearly degenerate d orbitals Fe's Mössbauer splittings were mostly 1.6 to 3 times too large."}, "notes": ["The gradients are for atoms at rest. Vzz is the tensor's principal value of largest size. A coupling is the size of eQVzz/h, for the isotope's tabulated quadrupole moment Q (Stone, IAEA, INDC(NDS)-0833, 2021). A site's number counts its element's sites in the structure's order.", "The gradients are those of the magnetic state, whose order, uneven filling of the orbitals or slight distortion can give a site a gradient or an asymmetry that the structure's symmetry forbids. Where it makes a site's atoms differ, the largest is given. An NQR line leaves out the hyperfine field of that order, which would split it.", "The remaining notes are on the crystal's structure and ground state.", "In our tests on oxides, the gap in r²SCAN with a U missed measured ones by 0.5 eV on average, and was about as often too wide as too narrow.", "r²SCAN+U can choose the wrong magnetic order, or give one to a crystal that really has none."], "caution": "Some of these results are doubtful; see the notes after them.", "structure": {"cell": {"a": 5.427, "b": 6.635, "c": 6.921, "alpha": 83.67, "beta": 77.8, "gamma": 71.57}, "sites": [["Cr", "2i", 0.2466, 0.0814, 0.4172], ["V", "2i", 0.2508, 0.611, 0.2872], ["V", "2i", 0.3056, 0.1666, 0.8946], ["O", "2i", 0.0385, 0.6755, 0.1251], ["O", "2i", 0.1415, 0.8076, 0.4648], ["O", "2i", 0.2661, 0.3682, 0.3917], ["O", "2i", 0.2752, 0.0412, 0.1284], ["O", "2i", 0.3663, 0.0349, 0.6695], ["O", "2i", 0.4377, 0.3933, 0.8376]], "relaxed_in": "r²SCAN+U (U = 1 eV on Cr and 1 eV on V)", "starting_structure": "a calculated one from the Alexandria database"}, "values": {"sites": {"Cr": {"Vzz_1e21_V_per_m2": -0.47, "asymmetry": 0.7, "isotope": "53Cr", "quadrupole_coupling_size_MHz": 1.72, "highest_NQR_line_MHz": 0.926}, "V1": {"Vzz_1e21_V_per_m2": -3.02, "asymmetry": 0.62, "Vzz_axis": "at 21° to its shortest bond (to O)", "isotope": "51V", "quadrupole_coupling_size_MHz": 3.79, "highest_NQR_line_MHz": 0.779}, "V2": {"Vzz_1e21_V_per_m2": 4.83, "asymmetry": 0.16, "Vzz_axis": "at 54° to its shortest bond (to O)", "isotope": "51V", "quadrupole_coupling_size_MHz": 6.07, "highest_NQR_line_MHz": 1.3}, "O1": {"Vzz_1e21_V_per_m2": 3.69, "asymmetry": 0.71, "isotope": "17O", "quadrupole_coupling_size_MHz": 2.29, "highest_NQR_line_MHz": 0.634}, "O2": {"Vzz_1e21_V_per_m2": -4.57, "asymmetry": 0.26, "isotope": "17O", "quadrupole_coupling_size_MHz": 2.83, "highest_NQR_line_MHz": 0.837}, "O3": {"Vzz_1e21_V_per_m2": 4.37, "asymmetry": 0.43, "isotope": "17O", "quadrupole_coupling_size_MHz": 2.7, "highest_NQR_line_MHz": 0.785}, "O4": {"Vzz_1e21_V_per_m2": -3.76, "asymmetry": 0.49, "isotope": "17O", "quadrupole_coupling_size_MHz": 2.33, "highest_NQR_line_MHz": 0.67}, "O5": {"Vzz_1e21_V_per_m2": -4.38, "asymmetry": 0.46, "isotope": "17O", "quadrupole_coupling_size_MHz": 2.71, "highest_NQR_line_MHz": 0.783}, "O6": {"Vzz_1e21_V_per_m2": 3.67, "asymmetry": 0.82, "isotope": "17O", "quadrupole_coupling_size_MHz": 2.27, "highest_NQR_line_MHz": 0.618}}}, "ground_state": {"method": "r²SCAN+U", "program": "dft", "energy_above_hull_meV_per_atom": 58, "magnetic_order": "antiferromagnetic"}, "notes_on_the_results": {"notes": ["By Löwdin's projections, V1's d orbitals hold 3.22 electrons, and dxy + dx²−y² − (dxz + dyz)/2 − dz² is −0.13, with z along the axis of Vzz; V2's d orbitals hold 3.20 electrons, and dxy + dx²−y² − (dxz + dyz)/2 − dz² is +0.28, with z along the axis of Vzz. These counts move charge from anions to cations, so they compare only between sites with like neighbours, and to about 0.03 electron. A positive imbalance makes Vzz more positive, but uneven p orbitals, which aren't counted, often outweigh it.", "Where the asymmetry is near 1, Vzz's sign and axis say little.", "The remaining notes are on the crystal's structure and ground state.", "Another structure of this formula, one built by analogy with a form of CrTa₂O₆, in space group Pc, lies 28 meV per atom below the crystal.", "The electrons with a U may settle in several states, and this is the lowest that a search found in this cell."]}, "run_times": {"this_property": ["r²SCAN+U single point with electric field gradients (36 atoms, 96 k-points, spin-polarised): 81 s on 16 vCPUs (Intel Xeon).", "r²SCAN+U single point (36 atoms, 96 k-points, spin-polarised): 95 s on 16 vCPUs (Intel Xeon).", "Together these used 47 vCPU-minutes."]}}